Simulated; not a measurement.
{"formula": "Zn2SeS", "space_group": "R3m", "property": "Raman spectrum", "method": {"name": "harmonic modes at Γ, from force constants, Born charges and Raman tensors by perturbation theory in r²SCAN, with Placzek's formula for a powder's areas at 532 nm and 300 K, off resonance", "program": "The DFT code, with our own scripts for the modes, their symmetries and their areas", "known_error": "In our tests on 40 insulators, half of 110 measured Raman lines were met within 1.4%, and nine in ten within 7%; the line of largest area was the one that is measured strongest in 8 of 10 crystals (whose spectra we took from memory), and no efficiency was set against a measured one."}, "notes": ["Strongest means of largest area. Widths aren't calculated, and a narrow line may stand taller.", "Only a few kinds of bond are examined in naming a mode's motion, so it may also stretch others.", "The remaining notes are on the crystal's structure and ground state.", "The gap in r²SCAN is typically 20 to 30% too narrow, by our tests."], "caution": "Some of these results are doubtful; see the notes after them.", "values": {"lines_allowed_by_symmetry": 6, "strongest_line_cm-1": 188, "strongest_line_percent_of_area": 57, "strongest_line_efficiency_1e-9_per_cm_per_sr": 43, "total_efficiency_1e-9_per_cm_per_sr": 75, "lines": [{"frequency_cm-1": 63, "symmetry": "E", "area_percent_of_strongest": 12, "kinetic_energy_and_motion": "Zn 66%, Se 19%"}, {"frequency_cm-1": 188, "symmetry": "A1", "area_percent_of_strongest": 100, "kinetic_energy_and_motion": "Zn 92%"}, {"frequency_cm-1": 210, "symmetry": "A1", "area_percent_of_strongest": 5, "kinetic_energy_and_motion": "Se 59%, Zn 41%; stretches Zn–Se"}, {"frequency_cm-1": 217, "symmetry": "E", "area_percent_of_strongest": 7, "kinetic_energy_and_motion": "Zn 52%, Se 47%; stretches Zn–Se"}, {"frequency_cm-1": 260, "symmetry": "E", "area_percent_of_strongest": 41, "kinetic_energy_and_motion": "S 72%, Zn 27%; stretches Zn–S"}, {"frequency_cm-1": 301, "symmetry": "A1", "area_percent_of_strongest": 11, "kinetic_energy_and_motion": "S 82%; stretches Zn–S"}], "optical_modes_by_where_symmetry_allows_them": {"Raman and infrared": "3A1 + 3E"}, "mean_electronic_permittivity": 5.91}, "structure": {"cell": {"a": 3.908, "c": 19.163}, "sites": [["Zn", "3a", 0, 0, 0], ["Zn", "3a", 0, 0, 0.4926], ["Se", "3a", 0, 0, 0.6207], ["S", "3a", 0, 0, 0.1216]], "relaxed_in": "r²SCAN", "starting_structure": "a calculated one from the Materials Project"}, "ground_state": {"method": "r²SCAN", "program": "dft", "energy_above_hull_meV_per_atom": 13, "magnetic_order": "none"}, "notes_on_the_results": {"notes": ["In the vibration at 188 cm⁻¹, with the largest move of an atom taken as 0.1 Å, the first-order changes of length include +0.04 to +0.06 Å for Zn–S (2.33 to 2.37 Å long, and changing most at 2.33) and −0.07 to −0.05 Å for Zn–Se (2.42 to 2.45 Å long, and changing most at 2.45).", "For the three strongest lines, the sites with at least 15% of the kinetic energy are: Zn1 (50%) and Zn2 (42%) in the A1 line at 188 cm⁻¹; S (72%) and Zn2 (27%) in the E line at 260 cm⁻¹; Zn2 (45%), Zn1 (21%) and Se (19%) in the E line at 63 cm⁻¹. An element's sites are numbered in the structure's order.", "With a least direct gap of only 2.03 eV in r²SCAN, the Raman strengths are rough, and in our test a gap of 1.2 eV gave ZnO the wrong strongest line. They grow fast as a gap narrows, so any error in the gap shows in them, and a laser of 2.33 eV that is near the real gap, or above it, gives other strengths, by resonance.", "Polar modes are given at their transverse frequencies, with only the Raman area that is scattered within about 15 cm⁻¹ of those. Their longitudinal and oblique waves scatter at other frequencies, up to 333 cm⁻¹, and are left out of the lines, the total and the shares.", "A separate calculation of its harmonic spectrum, by frozen waves, found no imaginary mode at its own wavevectors."]}, "run_times": {"this_property": ["r²SCAN DFPT Γ-point phonons, permittivity and Born charges with their ground state (4 atoms, 196 k-points, further k-points of its own for the field's response): 41 s on 4 vCPUs (AMD EPYC).", "r²SCAN DFPT Raman tensors and χ⁽²⁾ with their ground state (4 atoms, 6×6×6 k-mesh, 10×10×10 k-mesh for the density and further k-points of its own for the field's response): 62 s on 16 vCPUs (AMD EPYC).", "Together these used 19 vCPU-minutes."]}}